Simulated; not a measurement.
{"title": "the dangling bond of (*Si)(*SiH)₂Si• taking Br from HBr, on Si(110), with one H on each top Si atom", "sort": "a dangling bond's halogenation", "process": "chemical etching, by neutral molecules or atoms in a vacuum, with no ions, light or solvent", "equation": "(*Si)(*SiH)₂Si• + HBr(g) → (*Si)(*SiH)₂SiBr + H(g)", "notation": "A star marks an atom that is bound to the rest of the solid, a dot a dangling bond, and (g) one molecule or atom in the gas.", "surface": "Si(110), with one H on each top Si atom. On the reacting Si atom, H was taken off, which leaves a dangling bond.", "molecules": ["HBr, hydrogen bromide"], "series": [{"series": "A dangling bond takes a halogen from a molecule (the surface: Si(110), with one H on each top Si atom; the site: 1; the atom's end groups: none; the atom's bonds to the solid: 3)", "what_changes": "the etchant", "here": "HBr"}, {"series": "A dangling bond takes a halogen from a molecule (the etchant: HBr; the atom's end groups: none; the atom's bonds to the solid: 3)", "what_changes": "the surface and its site", "here": "Si(110), with one H on each top Si atom; site 1; (*Si)(*SiH)₂Si"}], "method": {"slab": "The slab was cut from the bulk crystal, with 5 atomic layers and an H-capped back. The lowest layer and its H are held. For this record DFT relaxed all but the 24 held atoms of the slab's 83 (Si₆₀H₂₃), in a periodic cell of 11.53 by 10.87 Å at 90° (1.25 nm²) that is 27.5 Å high. The cell's sides and the held atoms' places were set beforehand, with our DFT code, another plane-wave PAW code.", "dft": "Plane-wave PAW DFT in VASP 6.6.1, with a cutoff of 500 eV, a 2×2 mesh of k-points shifted from Γ by 0.5 and 0.5 of a step, Gaussian smearing of 0.01 eV and a dipole correction. Each gas is one molecule in a box, at the same cutoff. The PAW datasets are VASP's Br_GW, H_GW and Si, whose projectors are applied in real space on slabs. Structures were converged on r²SCAN+rVV10's own forces, to 0.03 eV/Å unless a doubt says otherwise, by our optimiser, in which a learned potential only chooses the next point. Each energy is then a single point from a fresh start, with its total moment held at a whole number. Where a closed shell on a slab had orbitals that polarise easily, or a narrow gap, a start with opposed moments was tried too, and a triplet if that won, if the gap was narrow or, in r²SCAN+rVV10, if one atom had filled and empty levels close together. A molecule with a small gap was tried at other total moments. Other methods began from r²SCAN+rVV10's moments, and on a slab kept an open shell's total. The lowest state is given, and that search can miss a lower one. The values in HSE06-D3(BJ), rev-vdW-DF2 and RPBE are such single points on r²SCAN+rVV10's structures, and not those methods' own minima or saddles. RPBE has no dispersion term, so can put a state that dispersion binds, as it does a large adsorbed molecule, far too high. Short launches in RPBE start each run, seed its spins, and print the charges of r²SCAN+rVV10's orbitals, which they then hold still. Their energies and forces, of which VASP can warn, aren't used. HSE06's exact exchange is on VASP's coarser grid (PRECFOCK = Fast), which by an estimate puts about 1% of such cases off by 0.02 to 0.05 eV, or over 10% of a small value.", "search": "Paths were searched with the potential PET-MAD (PET-MAD-S 1.6, learned from r²SCAN without spin), with D3(BJ) added. From 1 choice of reacting atoms it relaxed 112 poses with the bonds half made, tried to climb from 16 of them to saddles, and drove the bonds from 10 other starts, and found 3 paths, repeats included. 2 of the lowest paths were then tried in DFT. The record gives one that runs downhill from the gas if there is one, and otherwise the lowest, preferring those without side reactions. A lower path, or another reaction altogether, may exist. Any barrier between the gas and the path's start wasn't searched for in DFT. Beside those counts, a second search from 38 new starts, with another learned potential, offered DFT one further path. The lowest product was also sought by a second search, from new starts.", "clusters": "A value “on a cluster” is the slab's in HSE06-D3(BJ), plus the named method's less HSE06-D3(BJ)'s on H10BrSi4, which is cut from each structure around the reacting atoms, with H on its 7 cut bonds. A gas is its own cluster. Those runs are PySCF's, all-electron and scalar-relativistic (X2C), with density fitting and no counterpoise correction. The functionals are in x2c-TZVPPall with added diffuse functions, and the VV10 and rVV10 terms are evaluated on densities that were converged without them. CCSD(T) is on restricted Hartree–Fock orbitals in x2c-TZVPPall, with a frozen core, and without the empty natural orbitals that MP2 and HSE06 hardly fill. MP2 adds those orbitals and the step to x2c-QZVPPall with diffuse functions, without extrapolating. Whatever the cluster leaves out, such as most of a molecule's binding by dispersion, stays the hybrid's. As a test of the cut, the change from r²SCAN+rVV10 to HSE06-D3(BJ) in the reaction energy differs by 0.02 eV between cluster and slab, or 7% of that value. In six steps of deposition, ωB97M-V's values on a cluster lay a mean 0.07 eV (6%) from its values on the whole slab in our DFT code, mostly binding more, and 0.19 eV (25%) for one adsorption.", "zero_point_terms": "They are harmonic, from the vibrations of 8 atoms at and around the reacting bonds, with all the others held. DFT's are from central differences of 0.03 Å, which soften the turning of an X–H, so that a free H₂'s or HF's reads up to about 200i cm⁻¹. "}, "known_errors": ["For five abstractions of H from silanes and germane by H or Br atoms in the gas, whose measured activation energies are 0.03 to 0.22 eV, r²SCAN+rVV10 and HSE06-D3(BJ) gave no barrier, and CCSD(T) on r²SCAN+rVV10's paths was 67% too low, so all missed our mark. These checks, and any counts of repeated searches, are from calculations in our DFT code, another code. The quickest 26 of 28 steps that were searched afresh in both codes had the same sort of outcome, though in one a search found only a part of the path. Their r²SCAN+rVV10 barriers and other energies differed by a mean 0.018 eV (under 2%), and by at most 0.05 eV but for two reaction energies (0.13 and 0.28 eV), whose searches probably found different products. The other 2 weren't compared.", "In a random 44 steps with a whole barrier, a harder search from another seed moved that by a mean 0.04 eV (3%), and lowered no highest saddle by over 0.05 eV, but in two it found only a barrier 0.3 or 0.5 eV (5 or 48%) higher. Of eight with a partial or stray path, it lowered one by 1.05 eV (75% of those barriers' mean). Of 11 with no barrier, it gave a saddle in one. ", "Energies are electronic ones, extrapolated to no smearing, with no zero-point, thermal or entropy terms and no spin–orbit coupling. They hold for this slab and coverage, and the slab's size wasn't varied for this case."], "doubts": ["Semilocal DFT spreads an unpaired electron too widely, which usually lowers a radical's barriers, and can remove them.", "Some of these results are doubtful; see the notes after them."], "reacting_bonds": {"mechanism_searched": "The reacting Si atom takes Br from the molecule, whose rest leaves as a radical. Its taking H instead wasn't searched, and may be easier.", "site_and_mechanism": "directly", "bonds_to_form": ["Si49–Br84"], "bonds_to_break": ["Br84–H85"]}, "outcome": "No saddle was found. The path rose to a shallow minimum 0.44 eV above its start. So as far as it was followed, the step needs only the rise to the products apart. The rest of the way to the gas wasn't calculated.", "values": [{"quantity": "rise with no saddle", "definition": "The energy of the products apart less that of the adsorbed complex. r²SCAN+rVV10 found no saddle on the way. The other methods didn't test for one.", "eV": {"r²SCAN+rVV10": 0.59, "CCSD(T) on a cluster": 0.36, "HSE06-D3(BJ)": 0.49, "rev-vdW-DF2": 0.72, "RPBE": 0.71, "ωB97M-V on a cluster": 0.31}, "agreement": "The slab's 3 methods with dispersion span 0.23 eV, or 39% of r²SCAN+rVV10's value.", "zero_point_term_to_add_eV": {"r²SCAN+rVV10": -0.11}}, {"quantity": "adsorption energy", "definition": "The energy of the adsorbed complex less that of the reactants apart. It's negative where the gas binds, before it reacts. Only places near the reacting sites were searched.", "eV": {"r²SCAN+rVV10": -0.3, "CCSD(T) on a cluster": -0.13, "HSE06-D3(BJ)": -0.32, "rev-vdW-DF2": -0.36, "RPBE": -0.03, "ωB97M-V on a cluster": -0.15}, "agreement": "The slab's 3 methods with dispersion agree on the sign, and span 0.06 eV, or 20% of r²SCAN+rVV10's value.", "zero_point_term_to_add_eV": {"r²SCAN+rVV10": -0.02}}, {"quantity": "reaction energy", "definition": "The energy of the products apart less that of the reactants apart. It's negative where the step releases energy. The surface after was relaxed from this path's end, and may not be in its lowest form.", "eV": {"CCSD(T) on a cluster": 0.23, "HSE06-D3(BJ)": 0.17, "rev-vdW-DF2": 0.36, "RPBE": 0.67, "ωB97M-V on a cluster": 0.16}, "zero_point_term_to_add_eV": {"r²SCAN+rVV10": -0.13}}, {"quantity": "reaction energy before anything leaves"}, {"quantity": "desorption energy of what leaves", "definition": "The energy of the products apart less that of the path's end. It includes the surface's relaxation afterwards, and no barrier to it was searched for.", "eV": {"r²SCAN+rVV10": 0.0, "CCSD(T) on a cluster": 0.0, "HSE06-D3(BJ)": 0.0, "rev-vdW-DF2": 0.0, "RPBE": 0.0, "ωB97M-V on a cluster": 0.0}, "agreement": "The slab's 3 methods with dispersion span 0.00 eV.", "zero_point_term_to_add_eV": {"r²SCAN+rVV10": 0.0}}], "notes": ["A separate search over sites and conformers found no product of this equation alone that lies more than 0.05 eV below this path's."], "states": {"about": "All of these are r²SCAN+rVV10's, unless a key names another method. An atom's number is its place in the cell, and a bonded neighbour is any atom within about 1.3 times the sum of the covalent radii, which at a saddle can be a mere contact. Energies count from the surface before the step, with any arriving gas far away. Stiff vibrations are the harmonic ones above 1300 cm⁻¹, of the atoms around the reacting bonds alone. An atom's moment is that within its Voronoi cell. A slab's gap and edges are those of the whole thin slab at its k-points, surface states and underside included, so they aren't the material's own. Those points omit Γ, so they can overstate even the slab's gap, and serve only to compare states. Where a molecule has no bound empty level, its LUMO is a state of its box. The dipole is the whole cell's, and is positive where its positive end is on top. Bader's charges are left out where their basins were doubtful, and on a slab with covalent bonds between like atoms, where their signs can mislead. Hirshfeld's are on another scale, and are usually several times smaller. ", "in_order": [{"state": "the surface before the step", "is": "a minimum", "stiff_vibrations_per_cm": [2150, 2152], "bonded_neighbours_Å": {"Si49": "Si58 2.33, Si56 2.33, Si46 2.33"}, "hirshfeld_charges_e": {"Si49": 0.02}, "moments_muB": {"cell": 1.0, "Si49": 0.66}, "gap_eV": {"r²SCAN+rVV10": 1.21, "HSE06-D3(BJ)": 1.57}, "band_edges_from_the_vacuum_eV": {"r²SCAN+rVV10": {"highest_filled": -5.07, "lowest_empty": -3.87}, "HSE06-D3(BJ)": {"highest_filled": -5.28, "lowest_empty": -3.71}}, "dipole_e_Å": -0.01}, {"state": "the arriving gas", "is": "a molecule of HBr", "lengths_Å": {"Br84–H85": 1.42}, "stiff_vibrations_per_cm": [2650], "bonded_neighbours_Å": {"Br84": "H85 1.42", "H85": "Br84 1.42"}, "hirshfeld_charges_e": {"Br84": -0.09, "H85": 0.09}, "homo_lumo_gap_eV": {"r²SCAN+rVV10": 6.77, "HSE06-D3(BJ)": 7.31}}, {"state": "the adsorbed complex", "is": "a minimum off the path, the lowest that was found with the gas whole, which may lie at another site", "energy_eV": -0.3, "lengths_Å": {"Br84–H85": 1.56, "H85–Si49": 1.9, "Br84–Si49": 3.45}, "stiff_vibrations_per_cm": [2157, 2159], "bonded_neighbours_Å": {"Si49": "H85 1.90, Si56 2.33, Si58 2.33, Si46 2.33", "Br84": "H85 1.56", "H85": "Br84 1.56, Si49 1.90"}, "hirshfeld_charges_e": {"Si49": 0.05, "Br84": -0.11, "H85": -0.01}, "moments_muB": {"cell": 1.0, "Si49": 0.32, "Br84": 0.23, "H85": 0.18}, "gap_eV": {"r²SCAN+rVV10": 0.87, "HSE06-D3(BJ)": 1.28}, "dipole_e_Å": -0.33, "other_bonds_since_the_reactants": "Si49–H85 formed"}, {"state": "the path's start", "is": "a minimum", "energy_eV": -0.16, "lengths_Å": {"Si49–Br84": 3.48, "Br84–H85": 1.43}}, {"state": "the path's end", "is": "a minimum", "lengths_Å": {"Si49–Br84": 2.26, "Br84–H85": 6.01}, "stiff_vibrations_per_cm": [2152, 2154], "bonded_neighbours_Å": {"Si49": "Br84 2.26, Si58 2.34, Si56 2.34, Si46 2.35", "Br84": "Si49 2.26", "H85": "none"}, "hirshfeld_charges_e": {"Si49": 0.08, "Br84": -0.06, "H85": 0.0}, "moments_muB": {"cell": 1.0, "H85": 1.0}, "gap_eV": {"r²SCAN+rVV10": 2.08, "HSE06-D3(BJ)": 2.51}, "dipole_e_Å": -0.12}, {"state": "the surface after the step", "is": "a minimum", "lengths_Å": {"Si49–Br84": 2.26}, "stiff_vibrations_per_cm": [2153, 2155], "bonded_neighbours_Å": {"Si49": "Br84 2.26, Si58 2.34, Si56 2.34, Si46 2.35", "Br84": "Si49 2.26"}, "hirshfeld_charges_e": {"Si49": 0.08, "Br84": -0.06}, "gap_eV": {"r²SCAN+rVV10": 2.08, "HSE06-D3(BJ)": 2.51}, "band_edges_from_the_vacuum_eV": {"r²SCAN+rVV10": {"highest_filled": -5.47, "lowest_empty": -3.39}, "HSE06-D3(BJ)": {"highest_filled": -5.71, "lowest_empty": -3.2}}, "dipole_e_Å": -0.12}, {"state": "the leaving gas", "is": "an atom of H", "bonded_neighbours_Å": {"H85": "none"}, "hirshfeld_charges_e": {"H85": 0.0}, "moments_muB": {"molecule": 1.0, "H85": 1.0}}]}, "structures": {"about": "Positions in Å of the reacting groups and the atoms that hold them, with the vacuum along +z. The minima and saddles are r²SCAN+rVV10's. The slab is periodic in its plane, so two bonded atoms may be printed a cell apart.", "the path's start": "Si46 5.76 2.71 12.96; Si49 5.76 4.13 14.81; Si56 3.84 5.43 14.88; Si58 7.69 5.43 14.88; Br84 5.85 2.89 18.06; H85 5.86 2.50 19.43", "the path's end": "Si46 5.77 2.70 12.98; Si49 5.77 4.16 14.83; Si56 3.83 5.46 14.85; Si58 7.71 5.46 14.85; Br84 5.77 3.03 16.79; H85 5.84 -0.66 21.53"}, "notes_on_the_results": {"doubts": ["Another proposed path, which might be lower, came to nothing in DFT. What was to leave only moved into another bond."]}, "run_times": ["search for the step's paths with the learned potential PET-MAD and D3(BJ) (85 atoms): 1,544 s on 16 vCPUs (AMD EPYC).", "starts for a second search with the learned potential PET-MAD and D3(BJ) (85 atoms): 275 s on 8 vCPUs (AMD EPYC).", "searches for saddles and their ends with a learned potential, and not DFT (85 atoms): 28 s on one shared H100.", "single points on a second search's paths with the learned potential PET-MAD and D3(BJ) (85 atoms): 25 s on 4 vCPUs (AMD EPYC).", "search for the lowest product with the learned potential PET-MAD and D3(BJ) (85 atoms): 103 s on 16 vCPUs (AMD EPYC).", "first guesses at the step's saddles with the learned potential PET-MAD and D3(BJ) (85 atoms): 294 s on 16 vCPUs (AMD EPYC).", "relaxations with a learned potential, and not DFT (84 atoms): 9 s on one shared H100.", "checks of the proposed structures with the learned potential PET-MAD and D3(BJ) (85 atoms): 37 s on 8 vCPUs (Intel Xeon).", "single points of a molecule or a capped cluster in HSE06-D3(BJ), ωB97M-V, r²SCAN+rVV10, in a triple-zeta basis, in PySCF, 6 runs (1 to 15 atoms): 7 to 225 s each on 8 vCPUs (AMD EPYC, Intel Xeon).", "CCSD(T) of a molecule or a capped cluster in a triple-zeta basis, with MP2 in a quadruple-zeta one, in PySCF, 3 runs (13 to 15 atoms): 196 to 703 s each on 16 vCPUs (AMD EPYC, Intel Xeon).", "CCSD(T) of a molecule or a capped cluster in a triple-zeta basis, with MP2 in a quadruple-zeta one, in PySCF, 3 runs (1 to 14 atoms): 4 to 187 s each on 8 vCPUs (AMD EPYC)."]}